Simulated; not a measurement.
{"formula": "Ag4GeSb3Te8", "space_group": "R-3m", "property": "orbital make-up of the electronic states", "method": {"name": "r²SCAN+rVV10, with Löwdin's projections of the states", "program": "our DFT code", "known_error": "In our tests on 61 crystals, our DFT code and VASP agreed within 0.05 eV on a centre and 1 point on a share nine times in ten, but another choice of orbitals often changes a share by 10 to 60% of itself, and typically moves a centre by 0.1 eV, or by 0.3 for an early metal's d and 0.7 for a metal's p."}, "notes": ["Our DFT code projects the states on free atoms' orbitals, made orthogonal by Löwdin's method, and our own script averages over energy, so counts and shares are approximate.", "A shell's centre is the mean energy of the middle 80% of its filled states, over all its element's atoms, and its marks are the means around their 10% and 90% points. Its count includes its share of the bonds, so a formally empty shell has one too.", "Energies are from the Fermi level, and states are counted down to −12 eV, or −17 for Ge 4s, Ge 4p, Sb 5s, Sb 5p, Te 5s and Te 5p. A shell may have gaps between its marks, so its centre is a mean and needn't be a level. Weight in a distant band can pull a mark far out, and the centre too.", "Densities of states are of both spins, and are converged to about 5%, except beside narrow peaks and in dips. Those at the Fermi level are averaged over about 0.1 eV, so beside a steep edge they take in its tail.", "The rest of the states lies in shells that aren't named, such as most elements' outer s, or in no orbital, as between the atoms. Most metals' empty p shells aren't projected on, so their neighbours' counts and shares take in part of that weight.", "These states are calculated without spin–orbit coupling, which would split Sb 5p and Te 5p."], "structure": {"cell": {"a": 8.544, "c": 20.531}, "sites": [["Ag", "3a", 0, 0, 0], ["Ag", "9e", 0.5, 0, 0], ["Ge", "3b", 0, 0, 0.5], ["Sb", "9d", 0.5, 0, 0.5], ["Te", "6c", 0, 0, 0.2545], ["Te", "18h", 0.1636, 0.8364, 0.5862]], "relaxed_in": "r²SCAN+rVV10", "starting_structure": "a calculated one from the Alexandria database"}, "values": {"filled_shells": {"Ag 4d": {"electrons_per_atom": 9.9, "centre_eV": -4.47, "lower_mark_eV": -5.2, "upper_mark_eV": -3.2}, "Ge 4s": {"electrons_per_atom": 1.9, "centre_eV": -7.48, "lower_mark_eV": -11.0, "upper_mark_eV": -1.5}, "Ge 4p": {"electrons_per_atom": 2.2, "centre_eV": null, "lower_mark_eV": null, "upper_mark_eV": -1.3}, "Sb 5s": {"electrons_per_atom": 1.9, "centre_eV": -9.16, "lower_mark_eV": -12.7, "upper_mark_eV": -2.5}, "Sb 5p": {"electrons_per_atom": 2.8, "centre_eV": null, "lower_mark_eV": null, "upper_mark_eV": -1.5}, "Te 5s": {"electrons_per_atom": 1.9, "centre_eV": -11.47, "lower_mark_eV": -12.7, "upper_mark_eV": -6.6}, "Te 5p": {"electrons_per_atom": 4.4, "centre_eV": -3.07, "lower_mark_eV": -6.1, "upper_mark_eV": -0.8}}, "states_at_the_fermi_level_per_eV_per_atom": 0.26, "mean_states_per_eV_per_atom_in_ranges_from_the_fermi_level": {"−1.5 to 0 eV": 0.49, "−0.3 to 0 eV": 0.26, "0 to 0.3 eV": 0.26, "0 to 1.5 eV": 0.32}, "shares_at_the_fermi_level_percent": {"Te 5p": 63, "Sb 5p": 9, "Sb 5s": 8, "Ag 4d": 7, "Ge 4s": 4, "Te 5s": 2, "Ge 4p": 1, "the rest": 6}, "states_at_the_fermi_level_per_eV_per_atom_of_its_element": {"Ag 4d": 0.072, "Ge 4s": 0.18, "Ge 4p": 0.047, "Sb 5s": 0.11, "Sb 5p": 0.12, "Te 5s": 0.009, "Te 5p": 0.32}}, "ground_state": {"method": "r²SCAN+rVV10", "program": "our DFT code", "energy_above_hull_meV_per_atom": 13, "magnetic_order": "none"}, "notes_on_the_results": {"notes": ["Part of Ge 4p lies far down, among the s bands, which pull its lower mark down to −10.6 eV, and can pull its centre too, which comes out at −3.84 eV, so neither is given as a value.", "Part of Sb 5p lies far down, among the s bands, which pull its lower mark down to −9.6 eV, and can pull its centre too, which comes out at −4.08 eV, so neither is given as a value.", "Within 1.5 eV of the Fermi level the density of states, per eV and atom and averaged over about 0.1 eV, is highest (0.64) at −1.10 eV. Within 1.5 eV of the Fermi level it is lowest (0.12) at +0.40 eV."]}, "run_times": {"this_property": ["Our DFT code, r²SCAN+rVV10 single point with density of states (16 atoms, 5×5×5 k-mesh, 10×10×10 k-mesh for the density of states): 96 s on 16 vCPUs (Intel Xeon)."]}}